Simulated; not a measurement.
{"formula": "NdMn2O5", "space_group": "Pbam", "property": "phonon spectrum", "method": {"name": "harmonic phonons by finite displacements in r²SCAN+U", "program": "Our DFT code for the forces and phonopy 4.13 for the interpolation, with our own scripts for the force constants and sums", "known_error": "In our tests of r²SCAN on magnetic insulators, mostly with a U, the highest optical frequency at Γ, without any longitudinal shift, was typically 1% from the measured one and at worst 35% (17 crystals), and the entropy, which lacks the spins' part, up to 22% too low (4)."}, "notes": ["The force constants are from frozen waves at 8 distinct wavevectors, on a superlattice that is at least 11 Å across.", "Its magnetic state has less symmetry than its space group, as has any distortion that comes with it, which can split modes, and where it makes two kinds of one named point, the softer is listed.", "The LO–TO splitting is from Born charges and ε∞ found by perturbation theory in our DFT code with PBEsol+U, on the crystal as relaxed in PBEsol+U, with a U of 3.9 eV on Mn, so the longitudinal modes and the highest frequency are less sure than the rest.", "The optical frequencies at Γ are without the shift of the longitudinal modes.", "The sums over the modes are given whether or not the crystal survives to each temperature, and leave out anharmonicity, thermal expansion and the spins' part.", "The sums also lack the part of the 4f electrons that are held in the core.", "An instability between the calculated wavevectors could be missed, as could a weak one to a uniform strain.", "The Debye temperature is that of a Debye spectrum with the same mean frequency, and can lie far from the usual one, which rests on the sound waves.", "The dispersion's lines are in the reciprocal axes of the conventional cell, and run from Γ up to the wave that doubles the primitive cell. A point with * is interpolated, which is least sure for the lowest branches, and can make a real mode imaginary. At ζ = 0 the longitudinal modes have their shift for that direction. Only the lowest and the highest modes are listed, and … stands for the rest.", "Wavevectors q are in the reciprocal axes of the conventional cell.", "Our tests of these vibrations against measurement had no crystal with a partly filled 4f shell in the core.", "The remaining notes are on the crystal's structure and ground state.", "Nd is calculated as trivalent, with its 4f electrons held in the core, so their moment and levels are left out. Its PAW file is pslibrary's, regenerated with an added f projector that was set by agreement with VASP.", "In our tests on oxides, the gap in r²SCAN with a U missed measured ones by 0.5 eV on average, and was about as often too wide as too narrow.", "r²SCAN+U can choose the wrong magnetic order, or give one to a crystal that really has none."], "values": {"has_imaginary_modes": false, "highest_frequency_cm-1": 704, "optical_frequencies_at_gamma_cm-1": [106, 107, 108, 113, 114, 119, 138, 153, 153, 160, 166, 172, 173, 176, 191, 211, 212, 215, 219, 221, 227, 237, 241, 242, 244, 247, 253, 255, 268, 283, 294, 299, 303, 315, 326, 327, 330, 330, 339, 346, 355, 363, 365, 367, 392, 399, 412, 414, 422, 426, 432, 432, 436, 443, 443, 450, 458, 462, 470, 471, 473, 482, 484, 487, 490, 499, 503, 510, 512, 516, 522, 523, 535, 541, 543, 553, 556, 558, 559, 567, 591, 601, 606, 617, 618, 621, 621, 623, 646, 665, 666, 678, 687], "highest_longitudinal_frequency_at_gamma_cm-1": 691, "frequencies_at_zone_boundary_cm-1": {"q = (0, 1/2, 0)": [64, 64, 73, 73, 113, 114, 128, 128, 136, 136, 140, 140, 154, 154, 168, 169, 183, 184, 198, 199, 222, 223, 226, 227, 234, 234, 239, 242, 261, 264, 264, 265, 288, 289, 297, 298, 309, 309, 334, 334, 342, 342, 346, 346, 360, 361, 384, 387, 413, 413, 416, 418, 424, 424, 427, 428, 445, 445, 447, 448, 466, 467, 484, 484, 491, 492, 497, 499, 508, 508, 521, 522, 529, 529, 534, 534, 545, 545, 553, 553, 555, 557, 593, 598, 605, 608, 616, 617, 624, 625, 647, 657, 668, 675, 697, 697], "q = (1/2, 0, 0)": [72, 72, 73, 73, 112, 112, 118, 118, 126, 126, 144, 144, 165, 165, 171, 171, 181, 181, 197, 197, 221, 221, 228, 228, 242, 242, 244, 244, 260, 260, 261, 261, 294, 294, 297, 297, 322, 322, 332, 332, 336, 336, 350, 350, 367, 367, 388, 388, 414, 414, 424, 424, 430, 430, 436, 436, 440, 440, 453, 453, 466, 466, 473, 473, 486, 486, 493, 493, 501, 501, 507, 507, 520, 520, 526, 526, 547, 547, 557, 557, 562, 562, 586, 586, 610, 610, 619, 619, 620, 620, 645, 645, 663, 663, 687, 687], "q = (0, 0, 1/2)": [87, 97, 100, 107, 116, 126, 128, 129, 132, 139, 146, 148, 157, 161, 170, 173, 192, 208, 210, 211, 219, 220, 226, 227, 232, 245, 245, 248, 252, 260, 284, 290, 291, 293, 303, 305, 307, 314, 324, 328, 334, 337, 340, 348, 348, 366, 374, 382, 385, 401, 408, 422, 438, 444, 454, 455, 456, 460, 460, 462, 462, 468, 471, 475, 479, 484, 496, 500, 508, 508, 512, 514, 522, 531, 536, 544, 546, 566, 568, 569, 570, 572, 578, 584, 594, 598, 607, 618, 626, 633, 650, 650, 656, 657, 672, 704], "q = (1/2, 1/2, 0)": [90, 90, 94, 94, 99, 99, 101, 101, 142, 142, 156, 156, 163, 163, 176, 176, 178, 178, 197, 197, 203, 203, 220, 220, 243, 243, 249, 249, 257, 257, 263, 263, 292, 292, 301, 301, 306, 306, 337, 337, 340, 340, 342, 342, 366, 366, 396, 396, 413, 413, 414, 414, 424, 424, 428, 428, 444, 444, 446, 446, 463, 463, 490, 490, 495, 495, 497, 497, 502, 502, 518, 518, 536, 536, 536, 536, 544, 544, 549, 549, 570, 570, 585, 585, 596, 596, 624, 624, 626, 626, 641, 641, 663, 663, 692, 692], "q = (1/2, 1/2, 1/2)": [99, 99, 106, 106, 113, 113, 115, 115, 137, 137, 147, 147, 163, 163, 173, 173, 200, 200, 205, 205, 207, 207, 240, 240, 245, 245, 250, 250, 255, 255, 285, 285, 302, 302, 307, 307, 310, 310, 315, 315, 339, 339, 346, 346, 354, 354, 367, 367, 394, 394, 421, 421, 439, 439, 452, 452, 458, 458, 460, 460, 472, 472, 472, 472, 485, 485, 488, 488, 512, 512, 518, 518, 523, 523, 554, 554, 558, 558, 565, 565, 567, 567, 581, 581, 585, 585, 629, 629, 635, 635, 646, 646, 661, 661, 665, 665], "q = (0, 1/2, 1/2)": [102, 102, 102, 102, 122, 122, 126, 126, 134, 134, 150, 151, 151, 151, 176, 179, 190, 190, 207, 207, 213, 213, 231, 231, 248, 248, 248, 249, 256, 258, 290, 290, 301, 301, 302, 302, 311, 311, 321, 321, 331, 331, 341, 342, 361, 362, 369, 370, 392, 393, 422, 424, 440, 441, 448, 449, 459, 460, 461, 462, 470, 470, 474, 475, 480, 480, 498, 500, 514, 516, 516, 518, 527, 528, 540, 541, 557, 557, 565, 572, 573, 573, 575, 578, 578, 580, 619, 626, 627, 638, 641, 648, 664, 674, 678, 679], "q = (1/2, 0, 1/2)": [103, 103, 103, 103, 112, 112, 113, 113, 131, 131, 139, 139, 168, 168, 189, 189, 193, 193, 212, 212, 219, 219, 235, 235, 239, 239, 241, 241, 257, 257, 288, 288, 293, 293, 302, 302, 303, 303, 329, 329, 334, 334, 346, 346, 367, 367, 368, 368, 393, 393, 414, 414, 439, 439, 456, 456, 458, 458, 461, 461, 463, 463, 475, 475, 482, 482, 489, 489, 510, 510, 512, 512, 536, 536, 540, 540, 542, 542, 564, 564, 583, 583, 587, 587, 590, 590, 620, 620, 626, 626, 650, 650, 663, 663, 672, 672]}, "dispersion_cm-1": {"(ζ, 0, 0)": {"ζ = 0": [0, 0, 0, 106, 107, 108, 114, 114, 119, 138, 153, 153, 164, 166, 172, 176, 180, "…", 646, 665, 666, 678, 691], "ζ = 1/4*": [38, 39, 63, 97, 100, 110, 111, 118, 120, 139, 150, 157, 162, 168, 170, "…", 648, 662, 665, 682, 690], "ζ = 1/2": [72, 72, 73, 73, 112, 112, 118, 118, 126, 126, 144, 144, 165, 165, 171, 171, 181, 181, 197, 197, 221, 221, 228, 228, 242, 242, 244, 244, 260, 260, "…", 619, 619, 620, 620, 645, 645, 663, 663, 687, 687]}, "(0, ζ, 0)": {"ζ = 0": [0, 0, 0, 106, 107, 108, 113, 114, 119, 138, 153, 153, 160, 166, 172, 173, 181, "…", 664, 665, 676, 679, 687], "ζ = 1/4*": [34, 38, 73, 91, 99, 110, 114, 119, 127, 136, 148, 152, 155, 168, 170, "…", 659, 667, 675, 686, 695], "ζ = 1/2": [64, 64, 73, 73, 113, 114, 128, 128, 136, 136, 140, 140, 154, 154, 168, "…", 657, 668, 675, 697, 697]}, "(0, 0, ζ)": {"ζ = 0": [0, 0, 0, 106, 107, 108, 113, 114, 119, 138, 153, 159, 160, 166, 172, 173, 176, "…", 665, 666, 678, 680, 687], "ζ = 1/4*": [51, 58, 100, 101, 108, 114, 116, 117, 124, 157, 157, 158, 159, 163, 173, "…", 658, 660, 667, 678, 693], "ζ = 1/2": [87, 97, 100, 107, 116, 126, 128, 129, 132, 139, 146, 148, 157, 161, 170, "…", 650, 656, 657, 672, 704]}}, "density_of_states": {"bin_width_cm-1": 40, "percent_of_modes": [0, 1, 6, 5, 7, 7, 7, 6, 7, 5, 6, 9, 9, 7, 6, 5, 5, 1]}, "mean_frequency_cm-1": 380, "mean_frequency_by_element_cm-1": {"Nd": 150, "Mn": 314, "O": 453}, "debye_temperature_of_the_mean_frequency_K": 730, "widest_gap_cm-1": 0, "zero_point_energy_meV_per_atom": 70.7, "vibrational_free_energy_meV_per_atom": {"50 K": 71, "100 K": 70, "200 K": 63, "298 K": 49, "600 K": -29, "1000 K": -187}, "vibrational_entropy_J_per_K_mol_atoms": {"50 K": 0.7, "100 K": 3.3, "200 K": 10.2, "298 K": 16.8, "600 K": 31.6, "1000 K": 43.7}, "isochoric_heat_capacity_J_per_K_mol_atoms": {"50 K": 1.9, "100 K": 6.2, "200 K": 14.1, "298 K": 18.6, "600 K": 23.0, "1000 K": 24.2}, "isochoric_specific_heat_at_298_K_J_per_g_K": 0.445, "mean_on_site_force_constant_N_per_m": {"Nd": 229, "Mn": 388, "O": 212}, "rms_displacement_along_one_axis_at_298_K_Å": {"Nd": 0.06, "Mn": 0.058, "O": 0.072}, "rms_displacement_along_one_axis_at_0_K_Å": {"Nd": 0.03, "Mn": 0.035, "O": 0.052}, "rms_displacement_by_axis_at_298_K_Å": {"Nd": {"a": 0.062, "b": 0.055, "c": 0.064}, "Mn": {"a": 0.065, "b": 0.055, "c": 0.053}, "O": {"a": 0.078, "b": 0.07, "c": 0.066}}}, "structure": {"cell": {"a": 7.518, "b": 8.65, "c": 5.728}, "sites": [["Nd", "4g", 0.1414, 0.3275, 0], ["Mn", "4e", 0, 0, 0.2577], ["Mn", "4h", 0.0888, 0.6492, 0.5], ["O", "4f", 0, 0.5, 0.2781], ["O", "4g", 0.1566, 0.0515, 0], ["O", "4h", 0.1515, 0.0626, 0.5], ["O", "8i", 0.0977, 0.7943, 0.2494]], "relaxed_in": "r²SCAN+U (U = 1.7 eV on Mn)", "starting_structure": "a measured one from the Crystallography Open Database"}, "ground_state": {"method": "r²SCAN+U", "program": "our DFT code", "energy_above_hull_meV_per_atom": 0, "magnetic_order_without_4f_moments": "antiferromagnetic"}, "notes_on_the_results": {"notes": ["The zone's boundary is listed only where a wave doubles the cell. The softest mode there has 49% of its kinetic energy on Nd, 29% on Mn and 23% on O, and moves the atoms mostly along a. Nd moves furthest.", "The spectrum has no gap wider than 6 cm⁻¹.", "The forces are those of its calculated antiferromagnetic order at 0 K."]}, "run_times": {"this_property": ["Our DFT code, r²SCAN+U single point, 240 runs (spin-polarised): from 61 s (64 atoms, 32 k-points) to 4.3 min (128 atoms, 16 k-points) on 16 vCPUs (AMD EPYC), summing to 9.9 h.", "Our DFT code, PBEsol+U single point, 2 runs (64 atoms, 12 k-points, spin-polarised): 5.1 to 5.7 min each on 4 vCPUs (AMD EPYC).", "Our DFT code, PBEsol+U single point (64 atoms, 60 k-points, spin-polarised): 3.9 min on 16 vCPUs (AMD EPYC).", "Our DFT code, PBEsol+U search for the lowest filling of the orbitals (64 atoms, 6 k-points, spin-polarised, light settings): 2.3 min on 4 vCPUs (AMD EPYC).", "Our DFT code, PBEsol+U relaxation (64 atoms, 12 k-points, spin-polarised, 6 steps): 3.7 min on 16 vCPUs (AMD EPYC).", "Our DFT code, PBEsol+U single point with band energies, 2 runs (64 atoms, 60 k-points, spin-polarised): 7.1 min (bands at 23 k-points) and 9.3 min (bands at 34 k-points) on 16 vCPUs (AMD EPYC).", "Our DFT code, PBEsol+U DFPT permittivity and Born charges with their ground state (64 atoms, 24 k-points, 96-point k-mesh for the field's response in a reduced basis, spin-polarised): 24 min on 32 vCPUs (AMD EPYC).", "phonopy, phonon spectrum and thermal properties from given force constants (32 atoms): 10 s on 4 vCPUs (AMD EPYC).", "phonopy, phonon density of states from given force constants (32 atoms): 4 s on 4 vCPUs (AMD EPYC).", "phonopy, phonon dispersion from given force constants (32 atoms): 3 s on 4 vCPUs (AMD EPYC).", "Together these used 180 vCPU-hours."]}}